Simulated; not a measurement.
{"formula": "Sr(OH)2", "space_group": "Pnma", "property": "relaxed structure and ground state", "method": {"name": "r²SCAN", "program": "VASP 6.6.1", "in_general": "The crystal is relaxed with density functional theory in VASP, a plane-wave PAW code, using r²SCAN, a meta-GGA functional, with spin. DFT starts from a learned potential's guess (PET-MAD or PET-OMat) where that lies near the starting structure, and from the starting structure too where the guess goes far. A few collinear magnetic orders are tried wherever a moment survives, and the relaxation keeps the starting symmetry unless such an order lowers it. All this is at 0 K, for perfectly ordered crystals, without zero-point energy, spin–orbit coupling, a Hubbard U or long-range dispersion forces. VASP gives the energies, forces and stresses, and our own optimiser moves the atoms and the cell, with the stress corrected for the finite cutoff."}, "structure": {"cell": {"a": 9.836, "b": 3.913, "c": 6.039}, "sites": [["Sr", "4c", 0.1601, 0.25, 0.1019], ["O", "4c", 0.3738, 0.25, 0.8709], ["O", "4c", 0.3939, 0.25, 0.3471], ["H", "4c", 0.4091, 0.25, 0.188], ["H", "4c", 0.4717, 0.25, 0.8724]], "relaxed_in": "r²SCAN", "starting_structure": "a calculated one from the Materials Project", "before_relaxation": {"space_group": "Pnma", "cell": {"a": 9.838, "b": 3.913, "c": 6.011}, "sites": [["Sr", "4c", 0.1595, 0.25, 0.1024], ["O", "4c", 0.3752, 0.25, 0.8731], ["O", "4c", 0.3937, 0.25, 0.3457], ["H", "4c", 0.4079, 0.25, 0.1849], ["H", "4c", 0.4735, 0.25, 0.8713]]}}, "values": {"volume_Å3_per_atom": 11.62, "density_g_per_cm3": 3.48, "formation_energy_eV_per_atom": -1.975, "cohesive_energy_eV_per_atom": 4.39, "band_gap_eV": 4.77, "least_direct_gap_eV": 4.93, "magnetic_order": "none"}, "notes_on_the_results": {"notes": ["Relaxed Sr(OH)₂: space group Pnma, 20 atoms in the primitive cell, 11.62 Å³ per atom, 3.48 g/cm³", "Neighbours: Sr has 7 O at 2.52 to 2.74 Å. O1 has 1 H at 0.96 Å and 3 Sr (1 at 2.52 and 2 at 2.56 Å). O2 has 1 H at 0.97 Å and 4 Sr (2 at 2.55, 1 at 2.64 and 1 at 2.74 Å). H1 has 1 O at 0.97 Å, and faces 1 O at 1.95 Å (O–H···O 161°). H2 has 1 O at 0.96 Å, and faces 2 O at 2.71 Å (O–H···O 119°). The shortest Sr–Sr distance is 3.91 Å.", "Formation energy: −1.975 eV per atom, from fcc Sr (space group Fm-3m, ferromagnetic in r²SCAN, unlike the real metal; the moments lower it by about 8 meV per atom), O₂ molecules and H₂ molecules.", "Cohesive energy: 4.39 eV per atom, from free atoms. The elements' own are Sr 1.79, O 2.81, H 2.33.", "Magnetism: no moments survive from a start with parallel spins.", "Band gap (r²SCAN): 4.77 eV, indirect, from the zone-boundary point k = (0, 0, 0.5) to Γ. The least direct gap is 4.93 eV, at Γ. Here k is in the reciprocal axes of the conventional cell."]}, "run_times": {"this_calculation": ["VASP, r²SCAN single point, 2 runs (20 atoms): 3.3 min (24 k-points, spin-polarised, light settings) and 3.4 min (108 k-points) on 4 vCPUs (Intel Xeon).", "The learned potential PET-OMat, finite-difference Hessian to precondition DFT's relaxation (20 atoms): 9 s on 4 vCPUs (Intel Xeon).", "VASP, r²SCAN relaxation (20 atoms, 24 k-points, 3 steps): 5.9 min on 4 vCPUs (Intel Xeon).", "VASP, r²SCAN single point with band energies (20 atoms, 40 k-points, bands at 101 k-points): 11 min on 4 vCPUs (Intel Xeon).", "Together these used 95 vCPU-minutes."]}}